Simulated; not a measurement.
{"formula": "YTiAsO", "space_group": "P4/nmm", "property": "electric field gradients and quadrupole couplings", "method": {"name": "r²SCAN", "program": "dft", "known_error": "In our tests on 74 crystals, 83 quadrupole couplings of various elements lay typically 10% from the measured ones, and within 25% four times in five, though small ones can be far off."}, "notes": ["The gradients are for atoms at rest. Vzz is the tensor's principal value of largest size. A coupling is the size of eQVzz/h, for the isotope's tabulated quadrupole moment Q (Stone, IAEA, INDC(NDS)-0833, 2021)."], "caution": "Some of these results are doubtful; see the notes after them.", "values": {"sites": {"Y": {"Vzz_1e21_V_per_m2": 6.28, "asymmetry": 0.0}, "Ti": {"Vzz_1e21_V_per_m2": 5.23, "asymmetry": 0.0, "isotope": "49Ti", "quadrupole_coupling_size_MHz": 31.2, "highest_NQR_line_MHz": 6.69}, "As": {"Vzz_1e21_V_per_m2": 1.62, "asymmetry": 0.0, "Vzz_axis": "along c", "isotope": "75As", "quadrupole_coupling_size_MHz": 12.2, "highest_NQR_line_MHz": 6.09}, "O": {"Vzz_1e21_V_per_m2": 0.45, "asymmetry": 0.0, "isotope": "17O", "quadrupole_coupling_size_MHz": 0.279, "highest_NQR_line_MHz": 0.084}}}, "structure": {"origin_choice": 2, "cell": {"a": 4.01, "c": 8.683}, "sites": [["Y", "2c", 0.25, 0.25, 0.3793], ["Ti", "2a", 0.75, 0.25, 0], ["As", "2c", 0.25, 0.25, 0.8193], ["O", "2b", 0.75, 0.25, 0.5]], "relaxed_in": "r²SCAN", "starting_structure": "a calculated one from the Open Quantum Materials Database"}, "ground_state": {"method": "r²SCAN", "program": "dft", "energy_above_hull_meV_per_atom": 110, "magnetic_order": "none"}, "notes_on_the_results": {"notes": ["By Löwdin's projections, As's p orbital along the axis of Vzz holds 1.31 electrons, and the two across it 1.37 each on average. These counts move charge from anions to cations, so they compare only between sites with like neighbours, and to about 0.03 electron. In our tests an imbalance of under 0.2 electron followed the gradient poorly.", "At Y, Ti and O, a coarser mesh of k-points may change the gradient by up to a quarter, or by 0.04 × 10²¹ V/m² where it is small."]}, "run_times": {"this_property": ["r²SCAN single point with electric field gradients (8 atoms, 2,800 k-points): 15 s on 16 vCPUs (AMD EPYC).", "r²SCAN single point with electric field gradients (8 atoms, 1,280 k-points): 26 s on 4 vCPUs (AMD EPYC).", "r²SCAN single point (8 atoms, 576 k-points): 21 s on 4 vCPUs (AMD EPYC).", "Together these used 7.1 vCPU-minutes."]}}